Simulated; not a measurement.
{"formula": "KHg2(SO3)Cl3", "space_group": "Cmc2_1", "property": "spin–orbit splittings at the band edges", "method": {"name": "r²SCAN with spin–orbit coupling", "program": "dft", "known_error": "In our tests on 11 semiconductors with no atom heavier than tellurium, r²SCAN's split-off energies were typically 5% under the measured ones (in Carrier and Wei, arXiv:cond-mat/0403409), while its gaps are usually too narrow, and its spin splittings have had only one test against measurement (Sakano et al., arXiv:1205.3005)."}, "notes": ["The bands, and so the gap, were made self-consistent with spin–orbit coupling, with no atom moved.", "Coordinates of k are in the reciprocal axes of the conventional cell.", "The remaining notes are on the crystal's structure and ground state.", "The gap in r²SCAN+rVV10 is typically 20 to 30% too narrow, by our tests."], "structure": {"cell": {"a": 5.812, "b": 21.421, "c": 6.776}, "sites": [["K", "4a", 0, 0.2359, 0], ["Hg", "4a", 0, 0.06, 0.4668], ["Hg", "4a", 0, 0.4001, 0.3641], ["S", "4a", 0, 0.1682, 0.5502], ["Cl", "4a", 0, 0.0522, 0.9426], ["Cl", "4a", 0, 0.3448, 0.6578], ["Cl", "4a", 0, 0.4645, 0.0849], ["O", "4a", 0, 0.2073, 0.3743], ["O", "8b", 0.2092, 0.1775, 0.671]], "relaxed_in": "r²SCAN+rVV10", "starting_structure": "a calculated one from the Materials Project"}, "values": {"r²SCAN_gap_without_the_coupling_eV": 3.1, "r²SCAN_gap_with_the_coupling_eV": 3.1, "valence_top_at": "near k = (0.46, 0.46, 0.46)", "conduction_bottom_at": "Γ", "valence_spin_splitting_meV": 5, "valence_spin_splitting_coefficient_α_eV_Å": 0.11, "conduction_spin_splitting_meV": 0, "conduction_spin_splitting_coefficient_α_eV_Å": "under 0.05"}, "ground_state": {"method": "r²SCAN+rVV10", "program": "dft", "energy_above_hull_meV_per_atom": 55, "magnetic_order": "none"}, "notes_on_the_results": {"notes": ["Without the coupling, neither edge is a threefold level that lies clear of the other bands, so no split-off energy is given.", "Spins at the valence edge: the band's two branches lie 5.1 meV apart. The edge lies 0.061 Å⁻¹ from the zone-boundary point k = (0.5, 0.5, 0.5), where time reversal makes them meet, and under 1 meV higher than the band there. Near that point they part by 2αk, with a linear coefficient α of 0.11 eV Å along [0 0 1] and next to nothing across it. The spins keep mostly to one axis, along [0 0 1]. Their component along it makes up 100% of their squared length, with each direction of k weighted by its splitting squared. Rashba's pattern makes up 0% of the spins' squared length, with the same weights.", "Spins at the conduction edge: the band's two branches lie within 1 meV of each other. Near Γ they have no splitting that is linear in k, or one with a coefficient under 0.05 eV Å. The fit gives about 0.027, which is too small to be resolved here."]}, "run_times": {"this_property": ["r²SCAN single point, 2 runs (20 atoms): 27 s (24 k-points) and 57 s (100 k-points) on 4 vCPUs (AMD EPYC).", "r²SCAN single point with band energies, 2 runs (20 atoms, 24 k-points): 17 s (bands at 23 k-points) and 21 s (bands at 49 k-points) on 16 vCPUs (AMD EPYC).", "r²SCAN single point with band energies, 2 runs (20 atoms, 24 k-points): 36 s (bands at 13 k-points) and 40 s (bands at 17 k-points) on 4 vCPUs (AMD EPYC).", "r²SCAN+SOC single point with band energies (20 atoms, 24 k-points, with a search for the band edges over many further k-points): 2.9 min on 16 vCPUs (AMD EPYC).", "Together these used 66 vCPU-minutes."]}}